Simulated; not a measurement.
{"formula": "Sr4BiSbO", "space_group": "Cmcm", "property": "relaxed structure and formation energy", "method": {"name": "r²SCAN+rVV10", "program": "our DFT code", "known_error": "On compounds with a large volume per atom in our tests, it missed measured formation enthalpies by 0.06 eV per atom and volumes by 1.7% on average. Its competing phases and elements may have used one too. Put on one zero, their energies agreed within 0.13 meV per atom in nine of ten, but about one magnetic run in fifty ended in another state."}, "notes": ["A learned potential took the relaxation's first steps, and DFT finished it. No distortion of lower symmetry was looked for, except any that an order of spins or orbitals brings, so the crystal may be unstable against one.", "The values with spin–orbit coupling rest on a further run, with no atom moved. All the others leave it out. In our tests on six compounds, our DFT code and VASP differed by 0.01 eV per atom on average in the coupling's effect on the formation energy.", "The hull is built from a list of measured and predicted phases of these elements, in the same method. Most of those were relaxed by a learned potential and then loosely by DFT, which in a few left the potential's cell as it was.", "Without spin–orbit coupling, which lowers free atoms of Tl, Pb, Bi and Po, the cohesive energy is too high.", "A label such as Sr1 counts that element's sites, in the structure's order.", "Without spin–orbit coupling, the gap in r²SCAN+rVV10 of a compound of Pb, Bi or Po can be far wider than the real one, as it is in PbTe and Bi₂Te₃.", "With spin–orbit coupling a gap in r²SCAN+rVV10 is usually too narrow, so it needn't be nearer the real one than the gap without."], "structure": {"cell": {"a": 7.036, "b": 17.355, "c": 7.04}, "sites": [["Sr", "4c", 0, 0.079, 0.25], ["Sr", "4c", 0, 0.4147, 0.25], ["Sr", "8d", 0.25, 0.25, 0], ["Bi", "4c", 0, 0.6101, 0.25], ["Sb", "4c", 0, 0.887, 0.25], ["O", "4c", 0, 0.2545, 0.25]], "relaxed_in": "r²SCAN+rVV10", "before_relaxation": {"source": "a calculated one from the Alexandria database", "space_group": "Cmcm", "cell": {"a": 7.109, "b": 17.614, "c": 7.112}, "sites": [["Sr", "4c", 0, 0.0762, 0.25], ["Sr", "4c", 0, 0.4134, 0.25], ["Sr", "8d", 0.25, 0.25, 0], ["Bi", "4c", 0, 0.6095, 0.25], ["Sb", "4c", 0, 0.8865, 0.25], ["O", "4c", 0, 0.2584, 0.25]]}}, "values": {"formation_energy_eV_per_atom": -1.791, "energy_above_hull_meV_per_atom": 1, "cohesive_energy_eV_per_atom": 4.07, "band_gap_eV": 1.24, "gap_is_direct": false, "least_direct_gap_eV": 1.4, "density_g_per_cm3": 5.39, "volume_Å3_per_atom": 30.7, "magnetic_order": "none", "formation_energy_with_spin_orbit_eV_per_atom": -1.781, "band_gap_with_spin_orbit_eV": 0.87, "least_direct_gap_with_spin_orbit_eV": 1.03, "dimensions_of_bonding": 3, "is_polar": false, "nearest_neighbours_Å": {"Sr–O": 2.49, "Sr–Sb": 3.33, "Sr–Bi": 3.39}, "neighbours": {"Sr1": "1 O at 3.05 Å, 3 Sb (1 at 3.33 and 2 at 3.57 Å) and 2 Bi at 3.56 Å", "Sr2": "1 O at 2.78 Å, 3 Bi (1 at 3.39 and 2 at 3.55 Å) and 2 Sb at 3.55 Å", "Sr3": "2 O at 2.49 Å (180° apart), 2 Sb at 3.44 Å and 2 Bi at 3.48 Å", "Bi": "9 Sr at 3.39 to 3.56 Å", "Sb": "9 Sr at 3.33 to 3.57 Å", "O": "6 Sr (4 at 2.49, 1 at 2.78 and 1 at 3.05 Å) [OSr₆ octahedron, uneven bonds]"}, "shortest_distances_of_other_pairs_Å": {"Sr–Sr": 3.52}, "lowest_mixture_of_other_formulas": [{"formula": "Sr4Bi2O", "space_group": "I4mm", "share_of_atoms": 0.5, "formation_energy_eV_per_atom": -1.739, "structure_is_from": "the Materials Project"}, {"formula": "Sr4Sb2O", "space_group": "I4/mmm", "share_of_atoms": 0.5, "formation_energy_eV_per_atom": -1.845, "structure_is_from": "the Materials Project"}], "energy_above_that_mixture_meV_per_atom": 1}, "notes_on_the_results": {"notes": ["The formation energy is relative to fcc Sr (ferromagnetic in r²SCAN+rVV10, unlike the real metal; the moments lower it by about 8 meV per atom), rhombohedral Bi, rhombohedral Sb and O₂ molecules.", "Another structure of this formula, one from OQMD in space group I4mm, lies 2 meV per atom below the crystal, which counts as a tie, and has nearly the same volume.", "No moments survive from a start with parallel spins.", "The band gap is indirect, from Γ to the zone-boundary point k = (0, 1, 0). The least direct gap lies at the zone-boundary point k = (0, 1, 0). Here k is in the reciprocal axes of the conventional cell."]}, "run_times": {"relaxation_and_ground_state": ["The learned potential PET-MAD, first guess at the structure, which DFT may not use (14 atoms): 17 s on 4 vCPUs (AMD EPYC).", "Our DFT code, r²SCAN+rVV10 single point, 2 runs (14 atoms): 17 s (3×3×3 k-mesh) and 23 s (24 k-points, spin-polarised) on 4 vCPUs (AMD EPYC).", "Our DFT code, r²SCAN+rVV10 single point (14 atoms, 120 k-points): 8 s on 16 vCPUs (AMD EPYC).", "Our DFT code, r²SCAN+rVV10 relaxation (14 atoms, 24 k-points, 5 steps): 11 s on 16 vCPUs (AMD EPYC).", "Our DFT code, r²SCAN+rVV10 single point with band energies (14 atoms, 24 k-points, bands at 47 k-points): 14 s on 16 vCPUs (AMD EPYC).", "Our DFT code, r²SCAN+rVV10 single point with band energies (14 atoms, 24 k-points, bands at 9 k-points): 20 s on 4 vCPUs (AMD EPYC).", "Our DFT code, r²SCAN+rVV10+SOC single point with band energies, 2 runs (14 atoms, 3×3×3 k-mesh): 17 s (with a search for the band edges over many further k-points) and 27 s (bands at 12 k-points) on 16 vCPUs.", "Together these used 26 vCPU-minutes."]}}